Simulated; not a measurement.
{"formula": "Ra2CaRuO6", "space_group": "Fm-3m", "property": "relaxed structure and formation energy", "method": {"name": "r²SCAN", "program": "dft", "known_error": "On oxides and halides in our tests, it missed measured formation enthalpies by 0.07 eV per atom and volumes by 1% on average."}, "notes": ["A learned potential took the relaxation's first steps, and DFT finished it. No distortion of lower symmetry was looked for, except any that an order of spins or orbitals brings, so the crystal may be unstable against one.", "The values with spin–orbit coupling rest on a further run, with no atom moved and the spins started along c. All the others leave it out.", "The hull is built from a list of measured and predicted phases of these elements, in the same method. Most of those were relaxed by a learned potential and then loosely by DFT, which in a few left the potential's cell as it was.", "In our tests the cohesive energies of 22 transition metals missed by 0.4 eV per atom on average, and a compound carries its elements' errors in proportion.", "The states at the Fermi level are averaged over about 0.1 eV.", "The formation energy is relative to bcc Ra, fcc Ca, hcp Ru and O₂ molecules.", "Our list of phases has no other structure of this formula, so none was compared.", "Nearly all the compounds of Ra from which the hull is built are copies of like elements' compounds, so a missing competing phase is likelier than usual.", "Radium has no stable isotope, so this crystal is radioactive.", "Without a U, r²SCAN can turn an insulating oxide or halide with moments into a metal.", "The magnetic orders were compared without spin–orbit coupling, which is strong on Ru, and can change which is lowest.", "r²SCAN can give a metal moments that are too large, or that the real one lacks, and can choose the wrong order."], "caution": "Some of these results are doubtful; see the notes after them.", "values": {"formation_energy_eV_per_atom": -2.377, "energy_above_hull_meV_per_atom": 0, "cohesive_energy_eV_per_atom": 5.21, "band_gap_eV": 0.0, "states_at_fermi_level_per_eV_per_atom": 0.54, "unenhanced_sommerfeld_coefficient_mJ_per_K2_per_mol_of_atoms": 1.26, "density_g_per_cm3": 7.62, "volume_Å3_per_atom": 15.02, "magnetic_order": "antiferromagnetic", "kind_of_order_is_decided_in_this_method": true, "net_moment_μB_per_formula_unit": 0.0, "formation_energy_with_spin_orbit_eV_per_atom": -2.378, "band_gap_with_spin_orbit_eV": 0.0, "states_at_fermi_level_with_spin_orbit_per_eV_per_atom": 0.51, "dimensions_of_bonding": 3, "is_polar": false, "nearest_neighbours_Å": {"Ru–O": 1.92, "Ca–O": 2.3, "Ra–O": 2.99}, "neighbours": {"Ra": "12 O at 2.99 Å [RaO₁₂ cuboctahedron]", "Ca": "6 O at 2.30 Å [CaO₆ octahedron]", "Ru": "6 O at 1.92 Å [RuO₆ octahedron]", "O": "1 Ru at 1.92 Å, 1 Ca at 2.30 Å and 4 Ra at 2.99 Å"}, "shortest_distances_of_other_pairs_Å": {"Ra–Ca": 3.65, "Ra–Ru": 3.65}, "lowest_mixture_of_other_formulas": [{"formula": "Ra3CaRu2O9", "space_group": "P6_3/mmc", "share_of_atoms": 0.75, "formation_energy_eV_per_atom": -2.329, "structure_is_by_analogy": true}, {"formula": "RaO2", "space_group": "I4/mmm", "share_of_atoms": 0.15, "formation_energy_eV_per_atom": -1.966, "structure_is_by_analogy": true}, {"formula": "CaO", "space_group": "Fm-3m", "share_of_atoms": 0.1, "formation_energy_eV_per_atom": -3.219, "structure_is_from": "the Materials Project"}], "energy_above_that_mixture_meV_per_atom": -14}, "structure": {"cell": {"a": 8.439}, "sites": [["Ra", "8c", 0.25, 0.25, 0.25], ["Ca", "4a", 0, 0, 0], ["Ru", "4b", 0.5, 0.5, 0.5], ["O", "24e", 0.2721, 0, 0]], "relaxed_in": "r²SCAN", "before_relaxation": {"source": "a guess, made by putting other elements into another crystal's structure, with its cell estimated from like compounds, by learned potentials and a fit to DFT's volumes", "space_group": "Fm-3m", "cell": {"a": 8.466}, "sites": [["Ra", "8c", 0.25, 0.25, 0.25], ["Ca", "4a", 0, 0, 0], ["Ru", "4b", 0.5, 0.5, 0.5], ["O", "24e", 0.2704, 0, 0]]}}, "notes_on_the_results": {"notes": ["Through its 12 O, Ra shares faces with 6 Ra, 4 Ca and 4 Ru, and corners with 12 Ra. Through its 6 O, Ca shares faces with 8 Ra, and corners with 6 Ru. Through its 6 O, Ru shares faces with 8 Ra, and corners with 6 Ca.", "The relaxed crystal is itself among the listed phases, one built by analogy with a form of Ba₂CaRuO₆.", "The Ru ions lie on a symmetry axis and, by a rough count from the net moment, may have their d level partly filled. Uniform strains that split it led to no clearly lower state, but no run started from a Jahn–Teller distortion that alternates from ion to ion. So r²SCAN could have missed a gap that needs such a distortion, or an order of the orbitals or charges.", "In its magnetic order, a distortion strains the crystal by up to 0.2%, which is averaged out in the structure that is given."]}, "run_times": {"relaxation_and_ground_state": ["The learned potential PET-MAD, first guess at the structure, which DFT may not use (10 atoms): 12 s on 4 vCPUs (AMD EPYC).", "r²SCAN single point, 14 runs: from 8 s (10 atoms, 5×5×5 k-mesh, light settings) to 68 s (20 atoms, 64 k-points, spin-polarised, light settings) on 4 vCPUs (Intel Xeon), summing to 8.5 min.", "r²SCAN single point, 3 runs (20 atoms, spin-polarised): from 16 s (49 k-points, light settings) to 58 s (432 k-points) on 16 vCPUs (Intel Xeon), summing to 93 s.", "r²SCAN relaxation, 2 runs (spin-polarised): 33 s (10 atoms, 7×7×7 k-mesh, 5 steps) and 3.5 min (20 atoms, 196 k-points, 6 steps) on 16 vCPUs (Intel Xeon).", "r²SCAN single point with band energies (20 atoms, 432 k-points, bands at 98 k-points, spin-polarised): 89 s on 16 vCPUs (Intel Xeon).", "r²SCAN single point with density of states (20 atoms, 64 k-points, 512-point k-mesh for the density of states, spin-polarised): 57 s on 16 vCPUs (Intel Xeon).", "r²SCAN+SOC single point with density of states (20 atoms, 64 k-points, 512-point k-mesh for the density of states): 15 min on 16 vCPUs (Intel Xeon).", "Together these used 6.6 vCPU-hours."]}}